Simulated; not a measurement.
{"formula": "CuSbS2", "space_group": "Pnma", "property": "Seebeck coefficient against doping and temperature", "of": {"carriers": "electrons"}, "method": {"name": "Boltzmann equation at a constant relaxation time, on r²SCAN's bands with spin–orbit coupling and without rVV10", "program": "The DFT code and BoltzTraP2 26.3.1", "known_error": "In our tests on 18 doped crystals with gaps under 1 eV in r²SCAN, it missed 76 measured coefficients by 24 μV/K in the median, and nine in ten by under 100. Our checks add no k-points between the lines that a note describes, so a value can occasionally be off by several times what they show, above all where many bands cross near an edge, as in a supercell."}, "notes": ["Each mass is that of one parabolic band with as many electrons and the same conductivity or Seebeck coefficient. Those are of the electrons alone, and count the undoped crystal's own among them.", "The values without an axis are for grains of all orientations side by side.", "While one sign of carrier conducts, the coefficient depends on how the relaxation time changes with energy, and not on its length. The second set of values has scattering in proportion to the density of states, which in doped crystals missed measurements by more, nearly always falling short, and sometimes had the wrong sign.", "The highest power factor is sought among the dopings of 10¹⁷ to 10²¹ per cm³ that give the coefficient the carriers' own sign, and leave the Fermi level within 0.5 eV of the gap.", "Doping only moves the Fermi level in the static crystal's bands, which is crude at 10²¹ per cm³. Phonon drag and polarons are left out, and whether the crystal can be so doped or so heated isn't calculated.", "The remaining notes are on the crystal's structure and ground state.", "r²SCAN+rVV10 puts Cu's and Ag's filled d levels too high, so such a compound's gap is typically 0.6 to 1.1 eV too narrow, and can close."], "caution": "Some of these results are doubtful; see the notes after them.", "values": {"net_doping_per_cm3": [1e+18, 1e+19, 1e+20, 1e+21], "seebeck_coefficient_microvolt_per_K": {"300 K": [-627, -429, -238, -82], "600 K": [-712, -514, -318, -131], "900 K": [-509, -545, -355, -160]}, "seebeck_coefficient_with_scattering_by_density_of_states_microvolt_per_K": {"300 K": [-560, -362, -176, -64], "600 K": [-664, -466, -273, -110], "900 K": [-525, -512, -322, -138]}, "seebeck_coefficient_by_axis_microvolt_per_K": {"a": {"300 K": [-625, -428, -237, -81], "600 K": [-713, -516, -319, -136], "900 K": [-533, -552, -362, -170]}, "b": {"300 K": [-651, -453, -257, -89], "600 K": [-722, -524, -326, -131], "900 K": [-521, -546, -355, -155]}, "c": {"300 K": [-572, -374, -185, -47], "600 K": [-663, -465, -270, -104], "900 K": [-373, -509, -326, -148]}}, "conductivity_over_relaxation_time_1e18_per_ohm_m_s": {"300 K": [0.044, 0.44, 4.5, 41], "600 K": [0.041, 0.41, 4.1, 38], "900 K": [0.078, 0.39, 3.8, 35]}, "conductivity_over_relaxation_time_by_axis_1e18_per_ohm_m_s": {"a": {"300 K": [0.046, 0.46, 4.7, 42], "600 K": [0.043, 0.43, 4.3, 40], "900 K": [0.081, 0.41, 4.0, 38]}, "b": {"300 K": [0.061, 0.62, 6.5, 70], "600 K": [0.066, 0.66, 6.6, 65], "900 K": [0.13, 0.63, 6.2, 59]}, "c": {"300 K": [0.025, 0.25, 2.2, 11], "600 K": [0.015, 0.15, 1.4, 9.7], "900 K": [0.025, 0.12, 1.1, 8.8]}}, "undoped_seebeck_coefficient_microvolt_per_K": {"600 K": -551, "900 K": -362}, "undoped_seebeck_coefficient_with_scattering_by_density_of_states_microvolt_per_K": {"600 K": -590, "900 K": -418}, "undoped_seebeck_coefficient_by_axis_microvolt_per_K": {"a": {"600 K": -562, "900 K": -398}, "b": {"600 K": -601, "900 K": -381}, "c": {"600 K": -334, "900 K": -170}}, "undoped_conductivity_over_relaxation_time_1e18_per_ohm_m_s": {"600 K": 0.0014, "900 K": 0.06}, "undoped_conductivity_over_relaxation_time_by_axis_1e18_per_ohm_m_s": {"a": {"600 K": 0.0014, "900 K": 0.062}, "b": {"600 K": 0.0021, "900 K": 0.096}, "c": {"600 K": 0.00057, "900 K": 0.021}}, "undoped_carriers_of_each_sign_per_cm3": {"600 K": 2.6e+16, "900 K": 1.2e+18}, "fermi_level_above_the_conduction_band_bottom_eV": {"300 K": [-0.12, -0.06, 0.01, 0.12], "600 K": [-0.3, -0.18, -0.06, 0.1], "900 K": [-0.45, -0.32, -0.14, 0.08]}, "conductivity_mass_in_electron_masses": {"300 K": [0.64, 0.64, 0.63, 0.69], "600 K": [0.68, 0.68, 0.69, 0.74], "900 K": [0.75, 0.75, 0.75, 0.8]}, "seebeck_mass_in_electron_masses": {"300 K": [2.8, 2.8, 2.9, 2.9], "600 K": [2.7, 2.7, 2.7, 2.5], "900 K": [2.5, 2.5, 2.4, 2.2]}, "highest_power_factor_over_relaxation_time_1e10_W_per_m_K2_s": {"300 K": 33, "600 K": 69, "900 K": 91}, "doping_at_that_power_factor_per_cm3": {"300 K": 4e+20, "600 K": 6e+20, "900 K": 8e+20}, "seebeck_coefficient_at_that_power_factor_microvolt_per_K": {"300 K": -135, "600 K": -166, "900 K": -179}, "gap_of_these_bands_eV": 0.99}, "structure": {"cell": {"a": 6.045, "b": 3.772, "c": 14.41}, "sites": [["Cu", "4c", 0.2458, 0.25, 0.1736], ["Sb", "4c", 0.2738, 0.25, 0.9364], ["S", "4c", 0.1216, 0.25, 0.3224], ["S", "4c", 0.378, 0.25, 0.5986]], "relaxed_in": "r²SCAN+rVV10", "starting_structure": "a measured one from the Crystallography Open Database"}, "ground_state": {"method": "r²SCAN+rVV10", "program": "dft", "energy_above_hull_meV_per_atom": 2, "magnetic_order": "none"}, "notes_on_the_results": {"notes": ["The undoped crystal's own electrons and holes change the coefficient by 10 μV/K or more up to 10¹⁸ per cm³ at 900 K, and the second set's often at heavier doping and lower temperature too. Those values hang on the gap, and on giving electrons and holes the same relaxation time. r²SCAN usually makes a gap too narrow.", "The bands have a gap of 0.99 eV, against a gap of 1.00 eV without spin–orbit coupling.", "The sums count the calculated bands' states within 1.2 eV of the band edges, with BoltzTraP2's limit on the Fermi function's argument (fd._FD_XMAX) set to 60. For the second set, our script finds the mean squared velocity at each energy in bins of 0.005 meV, on up to eight randomly shifted k-meshes.", "BoltzTraP2 interpolated the bands from 1,228 k-points that symmetry leaves distinct, and misses further points near the edges by about 1 meV. The crystal's lattice planes lie up to 14.4 Å apart, so each k-point near a band edge was put on a line of 16 across the zone, at right angles to those planes. As a check, the sums were repeated with lines of half as many, and with a Fourier series that is smoother from one line to the next, each time with other random shifts. That changes the given tables of Seebeck coefficients and conductivities by 4% or less, with a coefficient's size taken as at least 86 μV/K and at most 500.", "The undoped values hang on the gap, and the coefficient above all on the assumption that electrons and holes have the same relaxation time. At 600 K they hold only for a perfect crystal, since a real one's defects can outnumber so few carriers. At 300 K so few carriers cross the gap that they aren't given.", "The remaining notes are on the crystal's structure and ground state.", "Learned potentials relaxed some other structures of this formula and put them higher, and DFT didn't calculate them, so one may still be lower."]}, "run_times": {"this_property": ["r²SCAN single point, 2 runs (16 atoms): 13 s (30 k-points) and 25 s (120 k-points) on 4 vCPUs (Intel Xeon).", "r²SCAN single point with band energies (16 atoms, 30 k-points, bands at 56 k-points): 8 s on 16 vCPUs (AMD EPYC).", "r²SCAN single point with band energies, 4 runs (16 atoms, 30 k-points): from 12 s (bands at 15 k-points) to 23 s (bands at 29 k-points) on 4 vCPUs, summing to 74 s.", "r²SCAN+SOC single point with band energies, 9 runs (16 atoms, 30 k-points): from 23 s (bands at 33 k-points) to 6.5 min (bands at 204 k-points) on 16 vCPUs, summing to 23 min.", "BoltzTraP2, band interpolation and Boltzmann transport, 3 runs (16 atoms, 17 bands): from 23 s to 49 s (both of those: 1,228 irreducible k-points) on 4 vCPUs, summing to 1.7 min.", "Together these used 6.4 vCPU-hours."]}}